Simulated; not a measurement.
{"formula": "YInTeSe", "space_group": "R3m", "property": "lattice thermal conductivity", "of": {"temperature_K": 300}, "method": {"name": "the phonons' Boltzmann equation with three-phonon, four-phonon and isotope scattering, and wave-like tunnelling between branches, on forces from r²SCAN+rVV10", "program": "The DFT code, phono3py 4.13 and FourPhonon 1.3, with our own scripts for the force constants", "known_error": "In our test of r²SCAN near 300 K on 7 crystals with such strongly damped phonons, it was typically a factor of 1.4 from the measured value, and mostly too low."}, "notes": ["Te and Se are ordered here on sites with like surroundings, over which a real sample may mix them at random. The conductivity is the ordered model's. Scattering by disorder is left out, so the disordered alloy's may be several times lower, above all where it mixes unlike masses.", "The conductivity is a mean over directions, for the perfect lattice as it is at 0 K, whether or not that survives to this temperature.", "The force constants were fitted to the forces in 150 randomly displaced supercells, with Born charges found by perturbation theory with r²SCAN.", "The strongest bonds set the cubic forces' share, which says little of a loosely held atom.", "The carriers' medians are weighted by the heat that each mode carries, and that of the free path needn't be the product of the other two. These medians follow whichever modes still carry the heat, so more scattering can raise them.", "The carriers' speed along a direction is only its part that way, and the figures that name no direction are of the mean.", "Branches are counted from the lowest at each wavevector.", "The phonons' mesh has 3,969 wavevectors, and a listed mode's share of the heat is that of all its equivalent wavevectors together. The modes nearest Γ also stand for the longer waves that the mesh misses, so their shares, and those of the lowest frequencies, depend on the mesh. The four-phonon rates are sampled at random, so the lifetime and share of a mode that is scattered mostly that way can be far off.", "Tunnelling between branches is in the conductivity, and is left out of the shares of the heat and of the medians.", "Wavevectors q are in the reciprocal axes of the conventional cell.", "The values leave out spin–orbit coupling.", "The remaining notes are on the crystal's structure and ground state.", "Without spin–orbit coupling, a narrow gap in r²SCAN+rVV10 of a compound of Sb, Te, Hg or Tl can be too wide as well as too narrow."], "caution": "Some of these results are doubtful; see the notes after them.", "structure": {"cell": {"a": 4.239, "c": 23.971}, "sites": [["Y", "3a", 0, 0, 0], ["In", "3a", 0, 0, 0.1639], ["Te", "3a", 0, 0, 0.5862], ["Se", "3a", 0, 0, 0.3932]], "relaxed_in": "r²SCAN+rVV10", "starting_structure": "a calculated one from the Alexandria database"}, "values": {"conductivity_W_per_m_K": 0.94, "conductivity_by_axis_W_per_m_K": {"a": 1.1, "b": 1.1, "c": 0.55}, "isotopically_pure_conductivity_W_per_m_K": 0.94, "conductivity_in_100_nm_grains_W_per_m_K": 0.73, "conductivity_by_axis_within_one_100_nm_grain_W_per_m_K": {"a": 0.87, "b": 0.87, "c": 0.44}, "frequency_below_which_heat_is_carried_in_100_nm_grains_cm-1": {"50%": 37, "90%": 156}, "percent_of_heat_by_the_lowest_three_branches_in_100_nm_grains": 65, "lattice_thermal_diffusivity_mm2_per_s": 0.72, "isochoric_heat_capacity_MJ_per_m3_K": 1.3, "heat_carriers": {"median_free_path_nm": 13, "median_speed_km_per_s": 1.5, "median_lifetime_ps": 8.7, "percent_of_heat_capacity_that_carries_half_the_heat": 1.2}, "heat_carriers_along_the_best_direction": {"median_speed_km_per_s": 1.2, "median_lifetime_ps": 8.3, "percent_of_heat_capacity_that_carries_half_the_heat": 0.83}, "heat_carriers_along_the_worst_direction": {"median_speed_km_per_s": 0.98, "median_lifetime_ps": 10, "percent_of_heat_capacity_that_carries_half_the_heat": 0.51}, "frequency_below_which_heat_is_carried_cm-1": {"50%": 29, "90%": 107}, "percent_of_heat_by_frequency_cm-1": {"0 to 20": 33, "20 to 40": 31, "40 to 60": 9, "60 to 80": 7, "80 to 100": 7, "100 to 120": 3, "120 to 140": 0, "140 to 160": 1, "160 to 180": 4, "over 180": 3}, "percent_of_heat_by_branch": {"1": 18, "2": 30, "3": 25, "4": 5, "5": 7, "6": 5, "7 to 12": 11}, "modes_that_carry_the_most_heat": [{"branch": 3, "at": "q = (1/21, 0, 0)", "equivalent_wavevectors": 6, "frequency_cm-1": 14, "speed_km_per_s": 3.3, "lifetime_ps": 68, "percent_of_heat": 7.4}, {"branch": 2, "at": "q = (1/21, 0, 0)", "equivalent_wavevectors": 6, "frequency_cm-1": 8, "speed_km_per_s": 1.8, "lifetime_ps": 160, "percent_of_heat": 5.4}, {"branch": 1, "at": "q = (0, 1/21, 1/3)", "equivalent_wavevectors": 6, "frequency_cm-1": 10, "speed_km_per_s": 1.6, "lifetime_ps": 110, "percent_of_heat": 2.7}, {"branch": 1, "at": "q = (1/21, 0, 0)", "equivalent_wavevectors": 6, "frequency_cm-1": 7, "speed_km_per_s": 1.5, "lifetime_ps": 80, "percent_of_heat": 1.9}, {"branch": 2, "at": "q = (1/21, 1/21, 1/3)", "equivalent_wavevectors": 12, "frequency_cm-1": 16, "speed_km_per_s": 1.8, "lifetime_ps": 32, "percent_of_heat": 1.6}, {"branch": 3, "at": "q = (1/21, 1/21, 1/3)", "equivalent_wavevectors": 12, "frequency_cm-1": 28, "speed_km_per_s": 2.9, "lifetime_ps": 11, "percent_of_heat": 1.4}, {"branch": 3, "at": "q = (1/21, 1/21, 0)", "equivalent_wavevectors": 6, "frequency_cm-1": 24, "speed_km_per_s": 3.0, "lifetime_ps": 19, "percent_of_heat": 1.4}, {"branch": 3, "at": "q = (1/21, 0, 1/3)", "equivalent_wavevectors": 6, "frequency_cm-1": 19, "speed_km_per_s": 2.9, "lifetime_ps": 14, "percent_of_heat": 1.1}], "heat_capacity_weighted_anharmonic_linewidth_percent_of_frequency": 4.3, "cubic_forces_at_classical_thermal_displacements_percent_of_harmonic": 23, "four_phonon_percent_of_heat_carrying_phonons_scattering": 16, "tunnelling_percent_of_conductivity": 8}, "ground_state": {"method": "r²SCAN+rVV10", "program": "dft", "energy_above_hull_meV_per_atom": 79, "magnetic_order": "none"}, "notes_on_the_results": {"notes": ["The conductivity would be 18% higher without four-phonon scattering, and 1% lower in the relaxation-time approximation.", "Our own correction for the longest sound waves, which phono3py's mesh samples poorly, gives 9% of the conductivity.", "The grains' walls are taken to scatter every phonon. The conductivity in grains includes 0.08 W/(m K) of tunnelling, which was calculated again with the walls' scattering added to the modes' widths. The values by axis within one grain include tunnelling.", "Tunnelling isn't calculated again for the mean values without four-phonon scattering and with one isotope of each element, but is held at 0.08 W/(m K).", "By the fitted force constants, the lowest optical mode at Γ is 52 cm⁻¹, moving the atoms mostly perpendicular to c, with 70% of its kinetic energy on In, 14% on Y and 12% on Se; and the lowest mode of the waves that double the cell, at q = (0, 0, 3/2), is 23 cm⁻¹, moving the atoms mostly perpendicular to c, with 31% of its kinetic energy on In, 31% on Te, 22% on Y and 16% on Se. Under 40 cm⁻¹ the fit can be off by tens of cm⁻¹, and can hide a weak instability. A mode can be low because its atoms are heavy, so these shares needn't show which atom is held most loosely.", "At 300 K its phonons are strongly damped. Heat then also shifts their frequencies, which is left out, and can change the value by a third or more.", "A separate calculation of its harmonic spectrum, by frozen waves, found no imaginary mode at its own wavevectors."]}, "run_times": {"this_property": ["Drawing of randomly displaced supercells: 1 s on 4 vCPUs (AMD EPYC).", "r²SCAN+rVV10 single point, 72 runs: from 6 s (32 atoms, 6 k-points) to 25 s (32 atoms, 24 k-points) on 16 vCPUs, summing to 12 min.", "r²SCAN+rVV10 single point, 82 runs: from 10 s (16 atoms, 2×2×2 k-mesh) to 31 s (24 atoms, 9 k-points) on 4 vCPUs, summing to 25 min.", "r²SCAN DFPT permittivity and Born charges with their ground state (4 atoms, 196 k-points, further k-points of its own for the field's response): 51 s on 4 vCPUs (AMD EPYC).", "phono3py and FourPhonon, phonon Boltzmann transport with three-phonon scattering and randomly sampled four-phonon processes, after a fit of force constants to given forces (4 atoms, 3,969 three-phonon q-points): 5.2 min on 16 vCPUs (AMD EPYC).", "Together these used 6.3 vCPU-hours."]}}